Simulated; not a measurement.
{"formula": "Fe2O(BO3)", "space_group": "Pmc2_1", "property": "band gap", "method": {"name": "HSE06, without phonons or spin–orbit coupling", "program": "dft", "known_error": "In our tests on 44 magnetic insulators of 3d metals, HSE06 missed the measured gap, mostly an edge of absorption, by 0.7 eV on average, and was usually too wide."}, "notes": ["HSE06 can hold up moments and open a false gap in a compound that is really a metal, as many with one d electron or a mixed valence are.", "Coordinates of k are in the reciprocal axes of the conventional cell.", "The remaining notes are on the crystal's structure and ground state.", "r²SCAN+U can choose the wrong magnetic order, or give one to a crystal that really has none."], "caution": "The crystal's structure or ground state is in some doubt; see the notes after the results.", "values": {"band_gap_eV": 0.76, "gap_type": "direct", "valence_top_at": "zone-boundary point k = (0.5, 0, 0)", "conduction_bottom_at": "zone-boundary point k = (0.5, 0, 0)", "least_direct_gap_eV": 0.76, "sizes_of_the_largest_moments_within_atomic_spheres_μB": {"Fe": 3.94, "O": 0.21}}, "structure": {"cell": {"a": 6.269, "b": 9.442, "c": 9.327}, "sites": [["Fe", "2a", 0, 0.0504, 0.0015], ["Fe", "2a", 0, 0.3209, 0.4916], ["Fe", "2b", 0.5, 0.0539, 1], ["Fe", "2b", 0.5, 0.3153, 0.4863], ["Fe", "4c", 0.2495, 0.1831, 0.7241], ["Fe", "4c", 0.257, 0.4443, 0.2073], ["B", "2a", 0, 0.3731, 0.941], ["B", "2b", 0.5, 0.3686, 0.9396], ["B", "4c", 0.2402, 0.1274, 0.2693], ["O", "2a", 0, 0.1356, 0.5779], ["O", "2a", 0, 0.2429, 0.8731], ["O", "2a", 0, 0.3833, 0.0867], ["O", "2a", 0, 0.4978, 0.8596], ["O", "2b", 0.5, 0.1375, 0.5861], ["O", "2b", 0.5, 0.2398, 0.8732], ["O", "2b", 0.5, 0.3756, 0.0854], ["O", "2b", 0.5, 0.5045, 0.3612], ["O", "4c", 0.2342, 0.1204, 0.124], ["O", "4c", 0.2346, 0.0054, 0.3502], ["O", "4c", 0.252, 0.2599, 0.3369], ["O", "4c", 0.2532, 0.3752, 0.6058]], "relaxed_in": "r²SCAN+U (U = 2.5 eV on Fe)", "starting_structure": "a calculated one from the Materials Project"}, "ground_state": {"method": "r²SCAN+U", "program": "dft", "energy_above_hull_meV_per_atom": 15, "band_gap_eV": 0.3, "magnetic_order": "antiferromagnetic", "kind_of_order_is_decided_in_this_method": false}, "notes_on_the_results": {"notes": ["The valence bands are as high at the zone-boundary point k = (0.5, 0, 0.5), to within 0.01 eV.", "The conduction bands are as low at the zone-boundary point k = (0.5, 0.5, 0), to within 0.01 eV.", "The remaining notes are on the crystal's structure and ground state.", "Started from a learned potential's guess instead, DFT relaxes the crystal into another form, with space group Pc and 9.92 Å³ per atom, which is 12 meV per atom lower.", "The crystal lies 15 meV per atom above another structure of this formula, one from the Materials Project in space group P2_1/c, which starts out like this one and relaxes to a lower minimum."]}, "run_times": {"this_property": ["HSE06 single point with band energies, 2 runs (56 atoms, 16 k-points, bands at 1 k-point, spin-polarised): 2.9 to 3.8 min each on 32 vCPUs (AMD EPYC).", "PBEsol+U single point (56 atoms, 8 k-points, spin-polarised): 51 s on 4 vCPUs (AMD EPYC).", "PBEsol+U single point (56 atoms, 8 k-points, spin-polarised): 15 s on 16 vCPUs (AMD EPYC).", "PBEsol+U search for the lowest filling of the orbitals (56 atoms, 8 k-points, spin-polarised, light settings): 20 min on 16 vCPUs (AMD EPYC).", "Together these used 9.1 vCPU-hours."]}}